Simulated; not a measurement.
{"formula": "BaMg6Sn2", "space_group": "P4/mmm", "property": "plasma frequency and Fermi velocity", "method": {"name": "r²SCAN", "program": "The DFT code and BoltzTraP2 26.3.1", "known_error": "In our tests on 28 metals, its plasma frequencies missed the measured ones by 13% in the median and were mostly too high, most of all in the magnets Fe and FeSn, at 1.7 and 2.6 times the measured."}, "notes": ["BoltzTraP2 interpolated the bands from 228 irreducible k-points. The sums over the Fermi surface are at 300 K, without spin–orbit coupling. The plasma frequency is Drude's, unscreened. All electrons are taken to have one mean free path λ, which isn't calculated. Correlations that make electrons heavier are left out."], "values": {"plasma_frequency_eV": 4.33, "rms_fermi_velocity_1e5_m_per_s": 8.44, "resistivity_times_mean_free_path_1e-16_ohm_m2": 23.1, "lowest_plasma_frequency_eV": 4.1, "highest_plasma_frequency_eV": 4.75, "resistivity_times_mean_free_path_along_best_axis_1e-16_ohm_m2": 20.8, "resistivity_times_mean_free_path_along_worst_axis_1e-16_ohm_m2": 24.4}, "structure": {"cell": {"a": 4.76, "c": 10.583}, "sites": [["Ba", "1a", 0, 0, 0], ["Mg", "1b", 0, 0, 0.5], ["Mg", "1d", 0.5, 0.5, 0.5], ["Mg", "4i", 0, 0.5, 0.302], ["Sn", "2h", 0.5, 0.5, 0.1435]], "relaxed_in": "r²SCAN", "starting_structure": "a calculated one from the Alexandria database"}, "ground_state": {"method": "r²SCAN", "program": "dft", "energy_above_hull_meV_per_atom": 28, "magnetic_order": "none"}, "notes_on_the_results": {"notes": ["The plasma frequency is 4.10 eV in the ab plane and 4.75 along c, with a root mean square of 4.33. On their own k-mesh, these sums have 0.27 states per eV and atom at the Fermi level.", "The resistivity times λ is 24.4 × 10⁻¹⁶ Ω m² in the ab plane and 20.8 along c, with a harmonic mean of 23.1."]}, "run_times": {"this_property": ["r²SCAN single point with band energies (9 atoms, 192 k-points, bands at 40 k-points): 13 s on 4 vCPUs (AMD EPYC).", "r²SCAN single point with band energies, 4 runs (9 atoms, 192 k-points): from 7 s (bands at 105 k-points) to 12 s (bands at 320 k-points) on 16 vCPUs (AMD EPYC), summing to 40 s.", "BoltzTraP2, band interpolation and Boltzmann transport, 3 runs (9 atoms, 5 bands): from 10 s (40 irreducible k-points) to 13 s (228 irreducible k-points) on 4 vCPUs (AMD EPYC), summing to 33 s.", "Together these used 14 vCPU-minutes."]}}